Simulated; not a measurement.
{"formula": "Cs2KGaP2", "space_group": "Ibam", "property": "band gap", "method": {"name": "HSE06, without phonons or spin–orbit coupling, but for the values that name the coupling", "program": "dft", "known_error": "In our tests on 150 semiconductors to which it gave 1 to 4 eV, HSE06 missed the measured gap by 0.3 eV on average, and was up to about 1 eV too narrow in ionic ones."}, "notes": ["HSE06's band edges were sought on its k-mesh, at points where the ground state's bands lie at or near their edges, and where its own levels pointed to a narrower gap. So a place that symmetry doesn't fix is usually taken from those bands, and is only rough.", "Coordinates of k are in the reciprocal axes of the conventional cell."], "structure": {"cell": {"a": 7.425, "b": 15.434, "c": 6.613}, "sites": [["Cs", "8j", 0.2425, 0.3249, 0], ["K", "4a", 0, 0, 0.25], ["Ga", "4b", 0.5, 0, 0.25], ["P", "8j", 0.1762, 0.5824, 0]], "relaxed_in": "r²SCAN+rVV10", "starting_structure": "a calculated one from the Alexandria database"}, "values": {"band_gap_eV": 1.81, "gap_type": "indirect", "valence_top_at": "near k = (0, 0.5, 0)", "conduction_bottom_at": "Γ", "least_direct_gap_eV": 1.87, "least_direct_gap_at": "Γ", "band_gap_with_spin_orbit_eV": 1.81}, "ground_state": {"method": "r²SCAN+rVV10", "program": "dft", "energy_above_hull_meV_per_atom": 5, "band_gap_eV": 1.43, "magnetic_order": "none"}, "notes_on_the_results": {"notes": ["At their nearest, the two edges' k-points lie 0.20 Å⁻¹ apart.", "Spin–orbit coupling doesn't change the gap in r²SCAN on this structure, and so is taken not to change HSE06's."]}, "run_times": {"this_property": ["HSE06 single point with band energies (12 atoms, 48 k-points, bands at 7 k-points): 15 s on 16 vCPUs (AMD EPYC).", "r²SCAN single point, 2 runs (12 atoms): 12 s (32 k-points) and 25 s (120 k-points) on 4 vCPUs (Intel Xeon).", "r²SCAN single point with band energies (12 atoms, 32 k-points, bands at 61 k-points): 10 s on 16 vCPUs (Intel Xeon).", "r²SCAN single point with band energies (12 atoms, 32 k-points, bands at 29 k-points): 23 s on 4 vCPUs (Intel Xeon).", "r²SCAN+SOC single point with band energies (12 atoms, 32 k-points, with a search for the band edges over many further k-points): 8 s on 16 vCPUs (AMD EPYC).", "Together these used 13 vCPU-minutes.", "Of these, the runs added for a study of the band edges with spin–orbit coupling (methods run: r²SCAN, r²SCAN+SOC) used 8.8 vCPU-minutes.", "A calculation may also rest on runs that weren't added for it."]}}